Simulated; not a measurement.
{"formula": "BaCaFeF7", "space_group": "P2_1/c", "property": "Bader charges", "method": {"name": "r²SCAN+U (U = 2.5 eV on Fe), with Bader's analysis of the density", "program": "our DFT code", "known_error": "In our tests on over 100 crystals, our DFT code's and VASP's mean charges of an element differed by 0.01 e in the median, and by about 0.3 e at most, in perchlorates, where our DFT code's match a calculation with all the electrons."}, "notes": ["Sites are numbered by element in the order of the structure's list, and are given only where an element's atoms differ by 0.05 e or more.", "A Bader charge is not an oxidation state: in a salt it's usually smaller, and in an alloy it also counts how the atoms share the space.", "Our own script averages the atoms' charges, and gives any maximum of the density on a bond between two like atoms of a non-metal or metalloid to those atoms.", "The remaining notes are on the crystal's structure and ground state.", "In our tests on five chlorides and bromides, the gap in r²SCAN with a U was up to 1.5 eV too narrow. We have tested no fluoride, whose gap may be several eV too narrow.", "r²SCAN+U can choose the wrong magnetic order, or give one to a crystal that really has none."], "caution": "The crystal's structure or ground state is in some doubt; see the notes after the results.", "values": {"mean_charges_e": {"Ba": 1.76, "Ca": 1.69, "Fe": 2.13, "F": -0.8}, "charges_of_unlike_sites_e": {"F1": -0.79, "F2": -0.83, "F3": -0.79, "F4": -0.79, "F5": -0.8, "F6": -0.78, "F7": -0.8}, "mean_basin_volumes_Å3": {"Ba": 24.0, "Ca": 11.6, "Fe": 7.2, "F": 14.3}}, "structure": {"cell": {"a": 5.561, "b": 10.857, "c": 9.468, "beta": 92.18}, "sites": [["Ba", "4e", 0.2291, 0.1547, 0.4781], ["Ca", "4e", 0.2193, 0.573, 0.363], ["Fe", "4e", 0.3008, 0.6532, 0.7042], ["F", "4e", 0.0211, 0.7375, 0.7725], ["F", "4e", 0.1044, 0.5214, 0.1459], ["F", "4e", 0.1518, -0.0119, 0.1094], ["F", "4e", 0.2181, 0.7349, 0.5256], ["F", "4e", 0.4087, 0.1083, 0.8997], ["F", "4e", 0.4013, 0.5553, 0.8611], ["F", "4e", 0.4951, 0.7072, 0.2734]], "relaxed_in": "r²SCAN+U (U = 2.5 eV on Fe)", "starting_structure": "a calculated one from the Materials Project"}, "ground_state": {"method": "r²SCAN+U", "program": "our DFT code", "energy_above_hull_meV_per_atom": 27, "magnetic_order": "antiferromagnetic", "kind_of_order_is_decided_in_this_method": false}, "notes_on_the_results": {"notes": ["The remaining notes are on the crystal's structure and ground state.", "The crystal's relaxation moved far from the starting structure.", "Another structure of this formula, one built by analogy with a form of BaCaCrF₇, in space group P2/c, lies 24 meV per atom below the crystal.", "The magnetic order is undecided, since the lowest states are too close to rank with confidence.", "The gap depends on the order: in r²SCAN+U and on the same k-points, another state, with a net moment of 2.5 μB per formula unit, has a gap that is 0.06 eV narrower."]}, "run_times": {"this_property": ["Our DFT code, r²SCAN+U single point with Bader charges (40 atoms, 72 k-points, spin-polarised): 90 s on 16 vCPUs (AMD EPYC)."]}}